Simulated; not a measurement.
{"formula": "Ag3TaF8", "space_group": "C222", "property": "band gap", "method": {"name": "HSE06, without phonons or spin–orbit coupling, but for the values that name the coupling", "program": "dft", "known_error": "In our tests on nine compounds of Cu with an early transition metal, HSE06 was usually too wide, by 0.3 eV on average, and in two such oxides of Ag it was within 0.25."}, "notes": ["The change that spin–orbit coupling makes to the gap is from HSE06 made self-consistent with it."], "caution": "The crystal's structure or ground state is in some doubt; see the notes after the results.", "values": {"band_gap_eV": 3.4, "gap_type": "direct", "valence_top_at": "Γ", "conduction_bottom_at": "Γ", "least_direct_gap_eV": 3.4, "band_gap_with_spin_orbit_eV": 3.32, "gap_type_with_spin_orbit": "indirect, but nearly direct", "least_direct_gap_with_spin_orbit_eV": 3.35}, "structure": {"cell": {"a": 5.731, "b": 7.6, "c": 9.123}, "sites": [["Ag", "2a", 0, 0, 0], ["Ag", "4k", 0.25, 0.25, 0.8046], ["Ta", "2d", 0, 0, 0.5], ["F", "4g", 0, 0.2771, 0], ["F", "4h", 0, 0.2487, 0.5], ["F", "8l", 0.2298, -0.0018, 0.6526]], "relaxed_in": "r²SCAN+rVV10", "starting_structure": "a calculated one from the Alexandria database"}, "ground_state": {"method": "r²SCAN+rVV10", "program": "dft", "energy_above_hull_meV_per_atom": 161, "band_gap_eV": 1.94, "band_gap_with_spin_orbit_eV": 1.89, "magnetic_order": "none"}, "notes_on_the_results": {"notes": ["The remaining notes are on the crystal's structure and ground state.", "The crystal's relaxation moved far from the starting structure.", "The crystal's strongest bonds, judged by their lengths, formed layers before its relaxation, and now form a three-dimensional network.", "The crystal lies 161 meV per atom above another structure of this formula, one built by analogy with a form of Na₃TaF₈, in space group C2/c."]}, "run_times": {"this_property": ["HSE06 single point with band energies, 2 runs (12 atoms): 9 s (18 k-points, bands at 1 k-point) and 23 s (63 k-points, bands at 7 k-points) on 16 vCPUs (AMD EPYC).", "HSE06+SOC single point with band energies (12 atoms, 18 k-points, bands at 1 k-point): 46 s on 16 vCPUs (AMD EPYC).", "Together these used 21 vCPU-minutes."]}}